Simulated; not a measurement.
{"formula": "USi2", "space_group": "I4_1/amd", "property": "Bader charges", "method": {"name": "r²SCAN, with Bader's analysis of the density", "program": "our DFT code", "known_error": "In our tests on over 100 crystals, our DFT code's and VASP's mean charges of an element differed by 0.01 e in the median, and by about 0.3 e at most, in perchlorates, where our DFT code's match a calculation with all the electrons."}, "notes": ["A Bader charge is not an oxidation state: in a salt it's usually smaller, and in an alloy it also counts how the atoms share the space.", "Our own script averages the atoms' charges, and gives any maximum of the density on a bond between two like atoms of a non-metal or metalloid to those atoms.", "Electrons between the atoms, as in an electride, count as an atom's unless the density has a maximum there.", "The values leave out spin–orbit coupling.", "The remaining notes are on the crystal's structure and ground state.", "A real form can lie above another if it is made at high pressure or temperature. DFT can also misrank two forms, as r²SCAN puts rutile above anatase, and hcp Co above bcc.", "A partly filled 5f shell has several states in r²SCAN, and a calculation can end in one that is up to 0.1 eV per atom above the lowest, with another gap and another ranking of the magnetic orders. In our tests, r²SCAN's volumes for metals with moments on uranium ran from 4% too small to 7% too large.", "DFT can miss strong correlation in the 5f bands of uranium, so the real states at the Fermi level may be quite different.", "r²SCAN can give a metal moments that are too large, or that the real one lacks, and can choose the wrong order."], "caution": "The crystal's structure or ground state is in some doubt; see the notes after the results.", "values": {"mean_charges_e": {"U": 1.38, "Si": -0.69}, "mean_basin_volumes_Å3": {"U": 20.8, "Si": 17.6}}, "structure": {"origin_choice": 2, "cell": {"a": 3.949, "c": 14.396}, "sites": [["U", "4a", 0, 0.75, 0.125], ["Si", "8e", 0, 0.25, 0.2929]], "relaxed_in": "r²SCAN", "starting_structure": "a calculated one from the Materials Project"}, "ground_state": {"method": "r²SCAN", "program": "our DFT code", "energy_above_hull_meV_per_atom": 11, "magnetic_order": "antiferromagnetic", "kind_of_order_is_decided_in_this_method": false}, "notes_on_the_results": {"notes": ["The remaining notes are on the crystal's structure and ground state.", "The crystal lies 11 meV per atom above another structure of this formula, a measured one (COD 1539905) in space group P6/mmm.", "The ground state's moments on uranium are the spins alone, without the orbital moments that spin–orbit coupling brings. The real moments on uranium, and their order, may be quite different, and in many such metals they vanish.", "The magnetic order is undecided, since the lowest states are too close to rank with confidence.", "In its magnetic order, a distortion strains the crystal by up to 1.1% and shifts atoms by up to 0.02 Å, which is averaged out in the structure that is given."]}, "run_times": {"this_property": ["Our DFT code, r²SCAN single point with Bader charges (24 atoms, 288 k-points, spin-polarised): 7.7 min on 16 vCPUs (AMD EPYC)."]}}